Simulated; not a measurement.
{"formula": "Pb3Mn3(TeO6)(PO4)2", "space_group": "P321", "property": "electronic permittivity and Born charges", "method": {"name": "HSE06 perturbation theory, with the ions held, on the structure from r²SCAN+U (U = 1.7 eV on Mn), in its magnetic order and averaged over that order's domains", "program": "dft", "known_error": "In our tests of HSE06 on 15 magnetic insulators, beside four in which it gave no value or didn't finish, the electronic permittivity was typically 6% from the measured one, and no crystal's mean error was much over 10%, except in two compounds of Eu, whose values were 20 and 51% too high."}, "notes": ["The indices and the reflectance, at normal incidence, hold well below the gap and above the vibrations, and the polarisability is by Clausius and Mossotti's relation. A single permittivity is a mean over directions, and the single index and the reflectance follow from the mean electronic permittivity. The principal indices are listed lowest first, and the birefringence is their spread.", "Tensors have x along a and y in the plane of a and b, and a Born tensor is that of the atom at its site's listed position, with a row for each direction of the field. An element's sites are numbered in the structure's order.", "The structure's stability wasn't tested in HSE06.", "The values leave out spin–orbit coupling.", "The remaining notes are on the crystal's structure and ground state.", "In our tests on oxides, the gap in r²SCAN with a U missed measured ones by 0.5 eV on average, and was about as often too wide as too narrow.", "With spin–orbit coupling a gap in r²SCAN+U is usually too narrow, so it needn't be nearer the real one than the gap without.", "r²SCAN+U can choose the wrong magnetic order, or give one to a crystal that really has none."], "caution": "The crystal's structure or ground state is in some doubt; see the notes after the results.", "structure": {"cell": {"a": 8.538, "c": 5.342}, "sites": [["Pb", "3e", 0.3981, 0, 0], ["Mn", "3f", 0.7471, 0, 0.5], ["P", "2d", "1/3", "2/3", 0.439], ["Te", "1a", 0, 0, 0], ["O", "2d", "1/3", "2/3", 0.7243], ["O", "6g", 0.0874, 0.2125, 0.7933], ["O", "6g", 0.2121, 0.7379, 0.329]], "relaxed_in": "r²SCAN+U (U = 1.7 eV on Mn)", "starting_structure": "a calculated one from the Materials Project"}, "values": {"electronic_permittivity": 3.49, "refractive_index": 1.87, "principal_refractive_indices": [1.865, 1.871, 1.871], "birefringence": 0.006, "reflectance_below_the_gap": 0.092, "electronic_polarisability_Å3_per_formula_unit": 36.5, "electronic_permittivity_tensor": [[3.5, 0, 0], [0, 3.5, 0], [0, 0, 3.48]], "born_charges_e": [{"site": "Pb", "mean": 3.08, "tensor": [[3.54, 0, 0], [0, 3.01, -0.36], [0, -0.27, 2.69]]}, {"site": "Mn", "mean": 2.33, "tensor": [[2.06, 0, 0], [0, 2.29, 0.11], [0, 0, 2.65]]}, {"site": "P", "mean": 3.59, "tensor": [[3.41, 0.07, 0], [-0.07, 3.41, 0], [0, 0, 3.95]]}, {"site": "Te", "mean": 4.66, "tensor": [[4.93, 0, 0], [0, 4.93, 0], [0, 0, 4.12]]}, {"site": "O1", "mean": -1.94, "tensor": [[-1.53, 0.08, 0], [-0.08, -1.53, 0], [0, 0, -2.75]]}, {"site": "O2", "mean": -2.02, "tensor": [[-1.83, 0.53, 0.44], [0.34, -2.25, 0.24], [0.56, 0.13, -1.99]]}, {"site": "O3", "mean": -2.01, "tensor": [[-2.49, 0.43, -0.2], [0.32, -1.78, 0.33], [-0.16, 0.41, -1.77]]}]}, "ground_state": {"method": "r²SCAN+U", "program": "dft", "energy_above_hull_meV_per_atom": 5, "magnetic_order": "ferrimagnetic", "kind_of_order_is_decided_in_this_method": false}, "notes_on_the_results": {"notes": ["The remaining notes are on the crystal's structure and ground state.", "The magnetic order is undecided, since the lowest states are too close to rank with confidence.", "The gap depends on the order: in r²SCAN+U and on the same k-points, another state, with opposed spins and no net moment, has a gap that is 0.08 eV wider."]}, "run_times": {"this_property": ["HSE06 single point (23 atoms, 16 k-points, spin-polarised): 95 s on 16 vCPUs (Intel Xeon).", "HSE06 DFPT permittivity and Born charges with their ground state (23 atoms, 16 k-points, further k-points of its own for the field's response, spin-polarised): 13 min on 32 vCPUs (Intel Xeon).", "Together these used 7.2 vCPU-hours."]}}